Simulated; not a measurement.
{"material": "ZrN", "space_group": "Fm-3m (225)", "method": "Plane-wave PAW DFT in our DFT code, on a perfect, fully ordered crystal, which may really be disordered, or stable only at another pressure or temperature. The main method, r²SCAN, relaxed it at 0 K within its space group, and searched its primitive cell for a lower electronic or magnetic state. Its Fermi surface is in r²SCAN, PBEsol, LAK (the meta-GGA of Lebeda, Aschebrock and Kümmel), HSE06 and r²SCAN with spin–orbit coupling, all from that structure and any moments, with no further search. Spin–orbit coupling is left out unless it's named. The interpolated bands were cut into sheets at a row of energies, for a thermal mean at 295 K, and Chambers's formula was summed over the electrons' semiclassical orbits on them, without magnetic breakdown. Except in any section on phonons, the scattering isn't calculated. Every state is assumed to have either the same mean free path λ or the same relaxation time, whose size then cancels from the weak-field Hall coefficient.", "definitions": "The Hall tensor R is that of E = (R B) × J, and is negative for electrons. Its mean is a third of its trace. The Hall density is 1/|eR|, from that mean, and counts the carriers only for a single round pocket. ρλ is the resistivity times an equal path, and its mean is that of the mean conductivity. The Hall mobility is the size of the mean R over the mean resistivity, so in an anisotropic metal it mixes directions. It's left out where the anisotropy is extreme, or puts it above the mobility for every choice of axes. The ballistic conductance is per area of the named plane. x lies along a, y in the plane of a and b, and z at right angles to both.", "tests": "Our tests, as shares of a Hall tensor's largest component (or of 0.5e-10 m³/C, if that is more), for assumed scattering: in the main method, finer meshes and sheets moved about 4,000 metals' tensors at 0 K by a median 0.3%, about one in 100 by over 10%, and the worst by 56%. Our own sum over the triangles stands in for the orbits where the usual sheets failed, where ρλ differs over tenfold between directions, or where the tensors at 0 and 295 K lie very far apart. In PBEsol, VASP with BoltzTraP2 repeated 131 cells of up to 8 atoms within a median 2.5% for equal paths and 5% for equal times, though a tenth were over about 20% off, and the worst 73%. The finer settings moved the mean transverse magnetoresistance at 100 T nm by a median 0.3% of itself and up to 20%, where it's over 0.001%. HSE06's k-mesh is twice as coarse as the others', and neither it nor the phonons' meshes were tested.", "lab_check": "Our Hall coefficients missed their lab check, which was fixed beforehand for equal paths. In 15 nonmagnetic compounds at room temperature, two of them silicides and none an aluminide, the main method's differed from the measured ones by a median 59%, with one sign wrong, and 5 of 14 elements' signs were wrong too. For equal times the compounds' differed by 57%, with no sign wrong. With the phonons' own scattering they differed by 39%, with no sign wrong, in the 14 that gave a value. Most of the measurements are of films or were read off figures, and three doubtful ones were left out. Other studies of three of our worst misses, which we looked for only afterwards, differ from those used by up to tenfold and lie nearer to ours, so these figures may overstate our errors up to twofold.", "series": ["Crystals in Fm-3m with 1 N and 1 X in the primitive cell: Hall coefficients", "Crystals in Fm-3m with 1 Zr and 1 X in the primitive cell: Hall coefficients"], "with_the_phonons'_scattering": {"method": "The linearised Boltzmann equation was solved at 295 K, at each functional's own 0 K lattice and without spin–orbit coupling, with harmonic phonons and their couplings from density-functional perturbation theory. It leaves out thermal expansion, anharmonicity, defects and all other scattering. The mean free path is ρλ over the resistivity, averaged over three axes.", "doubts": ["Some of these results are doubtful; see the notes after them."], "by_method": {"r²SCAN": {"Hall_coefficient_1e-10_m3_C": -1.38, "resistivity_uohm_cm": 14.2, "mean_free_path_nm": 4.7, "Hall_mobility_cm2_V_s": 9.7, "cell_lengths_A": [4.586, 4.586, 4.586]}, "PBEsol": {"Hall_coefficient_1e-10_m3_C": -1.34, "resistivity_uohm_cm": 10.9, "mean_free_path_nm": 6.06, "Hall_mobility_cm2_V_s": 12.0, "cell_lengths_A": [4.552, 4.552, 4.552]}, "RPBE": {"Hall_coefficient_1e-10_m3_C": -1.4, "resistivity_uohm_cm": 13.9, "mean_free_path_nm": 4.87, "Hall_mobility_cm2_V_s": 10.0, "cell_lengths_A": [4.619, 4.619, 4.619]}}, "the_resistivity's_lab_check": "This method missed its lab check. At room temperature the main method differed from the measured phonon-limited resistivities of 10 compounds by a factor of 1.6 on average (7 too low). Studies of one compound can differ by 70%. It differed from 16 less certain values, most of which include defects' resistance, by a factor of 1.9 on average (15 too low).", "notes_on_the_results": {"doubts": ["In r²SCAN and RPBE the program warned that its phonons hadn't converged with their meshes."]}}, "Hall_coefficient_at_295_K_for_assumed_scattering_1e-10_m3_C": {"r²SCAN": {"equal_mean_free_paths": -1.24, "equal_relaxation_times": -1.26}, "PBEsol": {"equal_mean_free_paths": -1.23, "equal_relaxation_times": -1.26}, "LAK": {"equal_mean_free_paths": -1.24, "equal_relaxation_times": -1.26}, "HSE06": {"equal_mean_free_paths": -1.24, "equal_relaxation_times": -1.27}, "r²SCAN with spin–orbit coupling": {"equal_mean_free_paths": -1.22, "equal_relaxation_times": -1.25}}, "its_mean_for_equal_paths": {"sign": "All 5 methods with a value have it negative, though they share that assumption.", "range_across_methods_1e-10_m3_C": 0.02, "as_percent_of_their_mean_size": 1.6}, "from_that_mean": {"r²SCAN": {"sign": "as of electrons", "Hall_density_1e22_per_cm3": 5.02, "Hall_density_per_atom": 0.605, "Hall_mobility_for_each_nm_of_path_cm2_V_s": 1.86}, "PBEsol": {"sign": "as of electrons", "Hall_density_1e22_per_cm3": 5.06, "Hall_density_per_atom": 0.61, "Hall_mobility_for_each_nm_of_path_cm2_V_s": 1.85}, "LAK": {"sign": "as of electrons", "Hall_density_1e22_per_cm3": 5.03, "Hall_density_per_atom": 0.606, "Hall_mobility_for_each_nm_of_path_cm2_V_s": 1.85}, "HSE06": {"sign": "as of electrons", "Hall_density_1e22_per_cm3": 5.05, "Hall_density_per_atom": 0.609, "Hall_mobility_for_each_nm_of_path_cm2_V_s": 1.84}, "r²SCAN with spin–orbit coupling": {"sign": "as of electrons", "Hall_density_1e22_per_cm3": 5.11, "Hall_density_per_atom": 0.616, "Hall_mobility_for_each_nm_of_path_cm2_V_s": 1.81}}, "by_band_in_r²SCAN_for_equal_paths": {"about": "The bands near the Fermi level, upwards in energy, but for those with next to no part. Two that a screw axis sticks together on a face of the zone count as one.", "bands": [{"percent_of_the_conductivity": 91.2, "part_of_the_mean_Hall_coefficient_1e-10_m3_C": -0.854}, {"percent_of_the_conductivity": 6.2, "part_of_the_mean_Hall_coefficient_1e-10_m3_C": -0.248}, {"percent_of_the_conductivity": 2.7, "part_of_the_mean_Hall_coefficient_1e-10_m3_C": -0.14}]}, "magnetoresistance": {"about": "The rise of the resistivity in a field, in % and to no finer than 0.001, for equal paths. It depends only on the field times the path. A mean is over fields and currents along x, y and z. These values have no lab check.", "transverse_mean": {"r²SCAN": {"100 T nm": 0.63, "1000 T nm": 9.2}, "PBEsol": {"100 T nm": 0.65, "1000 T nm": 9.4}, "LAK": {"100 T nm": 0.62, "1000 T nm": 9.1}, "HSE06": {"100 T nm": 0.57, "1000 T nm": 8.8}, "r²SCAN with spin–orbit coupling": {"100 T nm": 0.56, "1000 T nm": 9.0}}, "longitudinal_mean": {"r²SCAN": {"100 T nm": 0.42, "1000 T nm": 3.8}, "PBEsol": {"100 T nm": 0.42, "1000 T nm": 3.9}, "LAK": {"100 T nm": 0.41, "1000 T nm": 3.7}, "HSE06": {"100 T nm": 0.38, "1000 T nm": 3.5}, "r²SCAN with spin–orbit coupling": {"100 T nm": 0.33, "1000 T nm": 3.4}}}, "Fermi_surface": {"r²SCAN": {"rho_lambda_1e-16_ohm_m2": 6.69, "mean_speed_1e5_m_s": 10.8, "ballistic_conductance_1e15_S_m2": {"(001)": 1.06, "(110)": 1.14, "(111)": 1.17}}, "PBEsol": {"rho_lambda_1e-16_ohm_m2": 6.68, "mean_speed_1e5_m_s": 10.5, "ballistic_conductance_1e15_S_m2": {"(001)": 1.05, "(110)": 1.14, "(111)": 1.17}}, "LAK": {"rho_lambda_1e-16_ohm_m2": 6.7, "mean_speed_1e5_m_s": 10.8, "ballistic_conductance_1e15_S_m2": {"(001)": 1.06, "(110)": 1.13, "(111)": 1.16}}, "HSE06": {"rho_lambda_1e-16_ohm_m2": 6.73, "mean_speed_1e5_m_s": 12.2, "ballistic_conductance_1e15_S_m2": {"(001)": 1.05, "(110)": 1.13, "(111)": 1.16}}, "r²SCAN with spin–orbit coupling": {"rho_lambda_1e-16_ohm_m2": 6.73, "mean_speed_1e5_m_s": 10.8, "ballistic_conductance_1e15_S_m2": {"(001)": 1.05, "(110)": 1.13, "(111)": 1.16}}}, "at_0_K": {"Hall_coefficient_1e-10_m3_C": {"r²SCAN": {"equal_mean_free_paths": -1.24, "equal_relaxation_times": -1.26}}, "largest_change_of_a_component_with_finer_meshes_and_sheets_in_r²SCAN": {"equal_mean_free_paths": {"1e-10_m3_C": 0.005, "percent_of_the_largest_component": 0.4}, "equal_relaxation_times": {"1e-10_m3_C": 0.001, "percent_of_the_largest_component": 0.1}}}, "copper_calculated_likewise": {"Hall_coefficient_at_295_K_1e-10_m3_C": {"with_the_phonons'_scattering": {"r²SCAN": -0.399, "PBEsol": -0.389, "RPBE": -0.477}, "equal_mean_free_paths": {"r²SCAN": -0.357, "PBEsol": -0.358, "LAK": -0.35, "HSE06": -0.375}, "equal_relaxation_times": {"r²SCAN": -0.452, "PBEsol": -0.453, "LAK": -0.444, "HSE06": -0.472}}, "transverse_magnetoresistance_at_100_T_nm_percent": {"r²SCAN": 0.027, "PBEsol": 0.027, "LAK": 0.027, "HSE06": 0.028}}, "structure_in_r²SCAN": {"conventional_cell": {"lengths_A": [4.5859, 4.5859, 4.5859], "angles_deg": [90.0, 90.0, 90.0]}, "primitive_vectors_A": [[0.0, 2.2929, 2.2929], [2.2929, 0.0, 2.2929], [2.2929, 2.2929, 0.0]], "fractional_sites": [["Zr", 0.0, 0.0, 0.0], ["N", 0.5, 0.5, 0.5]]}, "run_times": ["r²SCAN relaxation of the crystal, with a search for lower electronic states, in our DFT code (2 atoms): 18 s on 16 vCPUs (AMD EPYC).", "r²SCAN Fermi sheets at 295 K, with their orbits in a magnetic field, in our DFT code (2 atoms): 208 s on 16 vCPUs (Intel Xeon).", "r²SCAN Fermi sheets at 0 K, with their orbits in a magnetic field, in our DFT code, 2 runs (2 atoms): 14 to 17 s each on 16 vCPUs (AMD EPYC, Intel Xeon).", "PBEsol Fermi sheets at 295 K, with their orbits in a magnetic field, in our DFT code (2 atoms): 87 s on 16 vCPUs (AMD EPYC).", "LAK Fermi sheets at 295 K, with their orbits in a magnetic field, in our DFT code (2 atoms): 137 s on 16 vCPUs (Intel Xeon).", "HSE06 Fermi sheets at 295 K, with their orbits in a magnetic field, in our DFT code (2 atoms): 79 s on 16 vCPUs (Intel Xeon).", "r²SCAN with spin–orbit coupling Fermi sheets at 295 K, with their orbits in a magnetic field, in our DFT code (2 atoms): 76 s on 16 vCPUs (AMD EPYC).", "r²SCAN phonons and their Hall coefficient, in our DFT code (2 atoms): 185 s on 32 vCPUs (Intel Xeon).", "PBEsol relaxation of the crystal, with a search for lower electronic states, in our DFT code (2 atoms): 14 s on 32 vCPUs (AMD EPYC).", "PBEsol phonons and their Hall coefficient, in our DFT code (2 atoms): 53 s on 32 vCPUs (AMD EPYC).", "RPBE relaxation of the crystal, with a search for lower electronic states, in our DFT code (2 atoms): 14 s on 32 vCPUs (AMD EPYC).", "RPBE phonons and their Hall coefficient, in our DFT code (2 atoms): 92 s on 32 vCPUs (Intel Xeon)."]}